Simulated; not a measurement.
{"formula": "Rb3BAsP", "space_group": "Cc", "property": "relaxed structure and formation energy", "method": {"name": "r²SCAN+rVV10", "program": "dft"}, "notes": ["A learned potential took the relaxation's first steps, and DFT finished it. No distortion of lower symmetry was looked for, except any that an order of spins or orbitals brings, so the crystal may be unstable against one.", "The hull is built from a list of measured and predicted phases of these elements, in the same method. Most of those were relaxed by a learned potential and then loosely by DFT, which in a few left the potential's cell as it was.", "A label such as Rb1 counts that element's sites, in the structure's order.", "Our list of phases has no other structure of this formula, so none was compared.", "The gap in r²SCAN+rVV10 is typically 20 to 30% too narrow, by our tests."], "structure": {"cell": {"a": 9.588, "b": 9.258, "c": 9.513, "beta": 111.01}, "sites": [["Rb", "4a", 0, 0.0511, 0], ["Rb", "4a", 0.0873, 0.4477, 0.033], ["Rb", "4a", 0.2934, 0.1527, 0.7688], ["B", "4a", 0.2994, 0.217, 0.2625], ["As", "4a", 0.1719, 0.2195, 0.3729], ["P", "4a", 0.4201, 0.2208, 0.1598]], "relaxed_in": "r²SCAN+rVV10", "before_relaxation": {"source": "a guess, made by putting other elements into another crystal's structure, and relaxing or resizing it with learned potentials", "space_group": "Cc", "cell": {"a": 9.683, "b": 9.39, "c": 9.515, "beta": 110.93}, "sites": [["Rb", "4a", 0, 0.0504, 0], ["Rb", "4a", 0.0919, 0.4472, 0.0366], ["Rb", "4a", 0.2962, 0.1475, 0.7702], ["B", "4a", 0.3015, 0.2164, 0.2654], ["As", "4a", 0.1721, 0.2205, 0.3727], ["P", "4a", 0.423, 0.218, 0.1653]]}}, "values": {"formation_energy_eV_per_atom": -0.521, "energy_above_hull_meV_per_atom": 0, "cohesive_energy_eV_per_atom": 3.09, "band_gap_eV": 1.93, "gap_is_direct": false, "least_direct_gap_eV": 2.06, "density_g_per_cm3": 3.14, "volume_Å3_per_atom": 32.85, "magnetic_order": "none", "dimensions_of_bonding": 3, "is_polar": true, "nearest_neighbours_Å": {"B–P": 1.76, "B–As": 1.88, "Rb–B": 3.21}, "neighbours": {"Rb1": "2 B at 3.21 and 3.42 Å, 3 As (1 at 3.45, 1 at 3.62 and 1 at 3.68 Å), 5 Rb at 3.59 to 4.39 Å and 3 P (1 at 3.62, 1 at 3.71 and 1 at 4.08 Å)", "Rb2": "2 B at 3.21 and 3.39 Å, 3 P (1 at 3.44, 1 at 3.65 and 1 at 3.68 Å), 5 Rb at 3.57 to 4.41 Å and 3 As (1 at 3.65, 1 at 3.70 and 1 at 4.03 Å)", "Rb3": "1 B at 3.42 Å, 3 P (1 at 3.53, 1 at 3.55 and 1 at 3.93 Å), 3 As (1 at 3.57, 1 at 3.60 and 1 at 3.88 Å) and 6 Rb (2 at 3.57 to 3.59 and 4 at 4.25 to 4.41 Å)", "B": "1 P at 1.76 Å, 1 As at 1.88 Å (P–B–As 178°) and 5 Rb (2 at 3.21, 1 at 3.39 and 2 at 3.42 Å)", "As": "1 B at 1.88 Å and 8 Rb at 3.45 to 3.88 Å", "P": "1 B at 1.76 Å and 8 Rb at 3.44 to 3.93 Å"}, "lowest_mixture_of_other_formulas": [{"formula": "Rb3BAs2", "space_group": "C2/c", "share_of_atoms": 0.5, "formation_energy_eV_per_atom": -0.5, "structure_is_from": "the Materials Project"}, {"formula": "Rb3BP2", "space_group": "C2/c", "share_of_atoms": 0.5, "formation_energy_eV_per_atom": -0.542, "structure_is_from": "the Materials Project"}], "energy_above_that_mixture_meV_per_atom": -1}, "notes_on_the_results": {"notes": ["The formation energy is relative to bcc Rb, α-rhombohedral B, grey As and black P (measured enthalpies usually start from red P or else from white P, which lies higher).", "The relaxed crystal is itself among the listed phases, one built by analogy with a form of Cs₃BAsP.", "No moments survive from a start with parallel spins.", "The band gap is indirect, from the zone-boundary point k = (0, 1, 0) to Γ. The least direct gap lies at a point near k = (0.58, 0, −0.46). Here k is in the reciprocal axes of the conventional cell."], "on_the_method": {"known_error": "On compounds with a large volume per atom in our tests, it missed measured formation enthalpies by 0.06 eV per atom and volumes by 1.7% on average. Its competing phases and elements may have used any of our builds. Put on one zero, their energies agreed within 0.13 meV per atom in nine of ten, but about one magnetic run in fifty ended in another state."}}, "run_times": {"relaxation_and_ground_state": ["The learned potential PET-MAD, first guess at the structure, which DFT may not use (12 atoms): 14 s on 4 vCPUs (AMD EPYC).", "r²SCAN+rVV10 single point (12 atoms, 30 k-points, spin-polarised): 84 s on 4 vCPUs (Intel Xeon).", "r²SCAN+rVV10 single point (12 atoms, 96 k-points): 6 s on 16 vCPUs (AMD EPYC).", "r²SCAN+rVV10 relaxation (12 atoms, 30 k-points, 5 steps): 9 s on 16 vCPUs (Intel Xeon).", "r²SCAN+rVV10 single point with band energies (12 atoms, 30 k-points, bands at 72 k-points): 16 s on 16 vCPUs (Intel Xeon).", "r²SCAN+rVV10 single point with band energies, 2 runs (12 atoms, 30 k-points): 55 s (bands at 15 k-points) and 57 s (bands at 20 k-points) on 4 vCPUs (Intel Xeon).", "Together these used 22 vCPU-minutes."]}}